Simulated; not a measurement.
{"formula": "TiCoPdSn", "space_group": "F-43m", "property": "optical response and colour of a metal", "method": {"name": "r²SCAN", "program": "dft", "known_error": "In our tests on 21 metals, its reflectance near 633 nm missed the measured one by 4 percentage points in the median, but by 19 to 28 in copper, TiN and AuAl₂, and in an earlier test by 38 in VN."}, "notes": ["The spectrum is that of independent particles, without local fields or spin–orbit coupling. The free electrons' damping isn't calculated, but taken as 0.1 eV. The transitions between bands are smeared by 0.1 eV, and their lifetimes, which would smooth peaks and dips, are left out.", "A reflectance is a flat surface's at normal incidence, and the colour is that of its mirror reflection in daylight. They and ε are means over polarisations. The film is free-standing and has that mean ε, and the sunlight is AM1.5G. The sphere is far smaller than the wavelength, and a value for a range is a mean over photon energy. The dip is the lowest clear local minimum from 390 to 750 nm, and its place is only rough.", "These are the figures of the magnetic order that is given, and can change much with that order. The plasma energy and colour can be far off if the moments are false. Its magnetic order, with its orbitals, has less symmetry than the structure, and so adds to any difference between polarisations. Domains, or warmth, would average that part out.", "The lowest plasmon is taken as the first energy at which ε₁ rises through zero with an ε₂ under 2, or under 5 if that zero is sharp. The strongest peak of energy loss can lie far higher. Over 8 eV ε₁ often grazes zero, so the plasmon can be many eV wide, and another zero could have counted. Its energy hasn't been tested against measurement.", "The remaining notes are on the crystal's structure and ground state.", "r²SCAN puts the magnetic metals Cr, Fe and Co too low in energy beside many of their compounds, so one that has been made can seem unstable, most of all where that element is among its competing phases.", "r²SCAN can give a metal moments that are too large, or that the real one lacks, and can choose the wrong order."], "caution": "The crystal's structure or ground state is in some doubt; see the notes after the results.", "values": {"unscreened_plasma_energy_of_free_electrons_eV": 2.22, "polarisation_of_plasmon_and_onset": "in the direction in which the crystal conducts best", "lowest_plasmon_eV": 14.19, "interband_onset_eV": null, "reflectance_percent": {"450 nm": 42, "550 nm": 43, "633 nm": 45, "650 nm": 45}, "permittivity_at_633_nm": {"ε1": 5.6, "ε2": 16}, "dip_in_reflectance": {"wavelength_nm": 500, "reflectance_percent": 39}, "interband_ε2": {"0.5 eV": 66, "0.75 eV": 28, "1 eV": 30, "1.25 eV": 25, "1.5 eV": 20, "2 eV": 16, "3 eV": 21, "5 eV": 11}, "colour_CIELAB": {"L*": 71, "a*": 4, "b*": 0, "C*": 4}, "sunlight_absorbed_by_an_opaque_piece_percent": 50, "daylight_through_a_10_nm_film_percent": 31, "width_of_hyperbolic_range_eV": null, "absorption_of_a_small_sphere_in_water_um2_per_um3": {"400 to 700 nm": 11, "700 to 1350 nm": 5.7}, "mean_interband_ε2_from_800_to_2500_nm": 31}, "structure": {"cell": {"a": 6.285}, "sites": [["Ti", "4a", 0, 0, 0], ["Co", "4c", 0.25, 0.25, 0.25], ["Pd", "4d", 0.75, 0.75, 0.75], ["Sn", "4b", 0.5, 0.5, 0.5]], "relaxed_in": "r²SCAN", "starting_structure": "a calculated one from the Alexandria database"}, "ground_state": {"method": "r²SCAN", "program": "dft", "energy_above_hull_meV_per_atom": 97, "magnetic_order": "antiferromagnetic"}, "notes_on_the_results": {"notes": ["The free electrons' plasma energy is 2.22 eV (2.4 at 36° from b, 2.4 at 40° from c and 1.8 at 55° from c). The plasmon is given for light polarised in the direction in which the crystal conducts best. That polarisation's ε₁ first rises through zero at 0.38 eV, but with an ε₂ of 63 that is too damped to count as a plasmon. The lowest zero that is sharp, or has little loss, is the plasmon at 14.19 eV.", "Up to 8 eV, the mean ε₂ of the transitions between bands has local peaks of 21 at 3.1 eV and 7.3 at 7.6 eV. For light polarised in the direction in which the crystal conducts best, the ε₂ of the transitions between bands is already over 1 at 0.3 eV, the lowest energy that is looked at, so no onset is given. A clear window, in which it stays under 1 just above the plasmon, is looked for only where the plasmon lies under 5 eV.", "Between 0.5 and 5 eV, a small sphere of it in water absorbs with its most prominent peak at 2.36 eV, where its cross-section for each volume is 13 μm² per μm³ and ε is 4.9 + 12i for the polarisation that absorbs most. By 5 eV that cross-section has risen further, to 46. The sphere's plasmon needs ε₁ near −3.5 and a small ε₂.", "From 3.94 eV to 4.14 eV, ε₁ is negative for one polarisation and positive for another, and that is the widest of several such stretches. But to count as hyperbolic it has to be larger in size than ε₂ in both, and no such range is 0.05 eV wide. Within that stretch it comes nearest at 4.01 eV, where ε is −0.71 + 14i at 35° from b and 0.72 + 14i at 55° from c.", "The order of its spins splits polarisations that the structure makes alike, so its contrast between polarisations and any hyperbolic range may owe something to that order, and aren't given as values.", "The remaining notes are on the crystal's structure and ground state.", "In its magnetic order, a distortion shifts atoms by up to 0.01 Å, which is averaged out in the structure that is given."]}, "run_times": {"this_property": ["r²SCAN single point with independent-particle optics (8 atoms, 864 k-points, 130 bands, k·p interpolation between the k-points, spin-polarised): 39 s on 16 vCPUs (AMD EPYC)."]}}